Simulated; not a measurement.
{"formula": "Cs2Sc2PaSe6", "space_group": "C2/m", "property": "relaxed structure and formation energy", "method": {"name": "r²SCAN+rVV10", "program": "dft", "known_error": "On compounds of Pa to Cm in our tests, with or without rVV10, it missed over 50 measured formation enthalpies by 0.07 to 0.08 eV per atom and 147 volumes by 2.2% on average. Its competing phases and elements may have used any of our builds. Put on one zero, their energies agreed within 0.13 meV per atom in nine of ten, but about one magnetic run in fifty ended in another state."}, "notes": ["A learned potential took the relaxation's first steps, and DFT finished it. No distortion of lower symmetry was looked for, except any that an order of spins or orbitals brings, so the crystal may be unstable against one.", "The values with spin–orbit coupling rest on a further run, with no atom moved and the spins started along c. All the others leave it out. With Pa to Cm we haven't tested the coupling's effect on the formation energy against measurement, and it can differ much between functionals and between programs.", "The hull is built from a list of measured and predicted phases of these elements, in the same method. Most of those were relaxed by a learned potential and then loosely by DFT, which in a few left the potential's cell as it was.", "In our tests the cohesive energies of 22 transition metals missed by 0.4 eV per atom on average, and a compound carries its elements' errors in proportion.", "In our tests the cohesive energies of Th to Cm missed by up to 1 eV per atom.", "A label such as Se1 counts that element's sites, in the structure's order.", "The formation energy is relative to bcc Cs, hcp Sc (ferromagnetic in r²SCAN+rVV10, unlike the real metal; the moments lower that metal by about 40 meV per Sc atom), tetragonal Pa and trigonal Se.", "Our list of phases has no other structure of this formula, so none was compared.", "Few compounds of Pa have been made, so a missing competing phase is likelier than usual.", "A partly filled 5f shell has several states in r²SCAN, and a calculation can end in one that is up to 0.1 eV per atom above the lowest, with another gap and another ranking of the magnetic orders.", "The moments on protactinium are the spins alone, without the orbital moment, which opposes the spin and is usually as large or larger. The real moments on protactinium, and their order, may be quite different, or they may vanish.", "Protactinium has no stable isotope, so this crystal is radioactive.", "With spin–orbit coupling a gap in r²SCAN+rVV10 is usually too narrow, so it needn't be nearer the real one than the gap without.", "r²SCAN+rVV10 can choose the wrong magnetic order, or give one to a crystal that really has none."], "caution": "Some of these results are doubtful; see the notes after them.", "structure": {"cell": {"a": 6.946, "b": 12.103, "c": 8.766, "beta": 105.07}, "sites": [["Cs", "4g", 0, 0.1648, 0], ["Sc", "4h", 0, 0.3332, 0.5], ["Pa", "2c", 0, 0, 0.5], ["Se", "4i", 0.2889, 0, 0.3197], ["Se", "8j", 0.232, 0.1724, 0.6794]], "relaxed_in": "r²SCAN+rVV10", "before_relaxation": {"source": "a calculated one from the Alexandria database", "space_group": "C2/m", "cell": {"a": 6.982, "b": 12.156, "c": 8.891, "beta": 105.2}, "sites": [["Cs", "4g", 0, 0.1657, 0], ["Sc", "4h", 0, 0.333, 0.5], ["Pa", "2c", 0, 0, 0.5], ["Se", "4i", 0.2841, 0, 0.3215], ["Se", "8j", 0.2306, 0.1705, 0.6782]]}}, "values": {"formation_energy_eV_per_atom": -1.825, "energy_above_hull_meV_per_atom": 2, "cohesive_energy_eV_per_atom": 4.83, "band_gap_eV": 0.43, "gap_is_direct": false, "least_direct_gap_eV": 0.46, "density_g_per_cm3": 4.95, "volume_Å3_per_atom": 32.34, "magnetic_order": "ferromagnetic", "kind_of_order_is_decided_in_this_method": false, "net_moment_μB_per_formula_unit": 1.0, "formation_energy_with_spin_orbit_eV_per_atom": -1.825, "band_gap_with_spin_orbit_eV": 0.29, "dimensions_of_bonding": 3, "is_polar": false, "nearest_neighbours_Å": {"Sc–Se": 2.73, "Pa–Se": 2.85, "Cs–Se": 3.54}, "neighbours": {"Cs": "6 Se (2 at 3.54, 2 at 3.59 and 2 at 3.60 Å)", "Sc": "6 Se (2 at 2.73, 2 at 2.74 and 2 at 2.75 Å) [ScSe₆ octahedron, angles 85 to 93°]", "Pa": "6 Se (4 at 2.85 and 2 at 2.86 Å) [PaSe₆ octahedron, angles 86 to 94°]", "Se1": "2 Sc at 2.74 Å, 1 Pa at 2.86 Å and 2 Cs at 3.60 Å", "Se2": "2 Sc at 2.73 and 2.75 Å, 1 Pa at 2.85 Å and 2 Cs at 3.54 and 3.59 Å"}, "shortest_distances_of_other_pairs_Å": {"Cs–Cs": 3.99}, "lowest_mixture_of_other_formulas": [{"formula": "Cs2Pa2Se5", "space_group": "Cmce", "share_of_atoms": 0.409, "formation_energy_eV_per_atom": -1.666, "structure_is_from": "Alexandria"}, {"formula": "CsSc3Se5", "space_group": "Pnma", "share_of_atoms": 0.409, "formation_energy_eV_per_atom": -1.97, "structure_is_by_analogy": true}, {"formula": "CsScSe2", "space_group": "P6_3/mmc", "share_of_atoms": 0.182, "formation_energy_eV_per_atom": -1.867, "structure_is_from": "Alexandria"}], "energy_above_that_mixture_meV_per_atom": 2}, "notes_on_the_results": {"notes": ["Through its 6 Se, Sc shares edges with 3 Sc and 3 Pa. Through its 6 Se, Pa shares edges with 6 Sc. That count leaves out Cs.", "The relaxed crystal is itself among the listed phases, one from Alexandria.", "The magnetic order is undecided, since the lowest states are too close to rank with confidence.", "The band gap is indirect, from Γ to the zone-boundary point k = (0.5, 0.5, −0.5). Both edges of the gap belong to the majority spin. The least direct gap within one spin lies at the zone-boundary point k = (0.5, 0.5, −0.5). r²SCAN puts the filled 5f levels of protactinium too high and the empty ones too low, so the real gap may be much wider than r²SCAN's. Here k is in the reciprocal axes of the conventional cell.", "Spin–orbit coupling changes the gap by at most a third, and on average narrows the direct gaps by under a third of the least one, so the bands are taken not to be inverted by it."]}, "run_times": {"relaxation_and_ground_state": ["The learned potential PET-MAD, first guess at the structure, which DFT may not use (11 atoms): 7 s on 4 vCPUs (Intel Xeon).", "r²SCAN+rVV10 single point, 2 runs (11 atoms): 13 s (30 k-points, spin-polarised) and 18 s (75 k-points, light settings) on 4 vCPUs.", "r²SCAN+rVV10 single point, 18 runs (spin-polarised): from 7 s (11 atoms, 80 k-points, light settings) to 1.8 min (44 atoms, 24 k-points, light settings) on 16 vCPUs, summing to 8.3 min.", "r²SCAN+rVV10 relaxation (11 atoms, 75 k-points, spin-polarised, 4 steps): 27 s on 16 vCPUs (Intel Xeon).", "r²SCAN+rVV10 single point with band energies, 4 runs (11 atoms, spin-polarised): from 16 s (40 k-points, bands at 12 k-points) to 62 s (144 k-points, bands at 130 k-points) on 16 vCPUs (Intel Xeon), summing to 2.2 min.", "r²SCAN+rVV10+SOC single point with band energies, 2 runs (11 atoms, 40 k-points): 19 s (bands at 12 k-points) and 47 s (with a search for the band edges over many further k-points) on 16 vCPUs.", "Together these used 3.2 vCPU-hours."]}}